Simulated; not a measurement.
{"film": "amorphous In–Ga–Zn oxide (In:Ga:Zn = 4:1:1)", "defect": "an oxygen vacancy", "method": "Plane-wave PAW DFT in VASP 6.6.1, with the potentials In_d, Ga_d_GW, Zn, O and H, at 450 eV, in a periodic amorphous cell of about 72 metal atoms, made self-consistent at the one k-point (¼, ¼, ¼). Each run begins with a rough one in PBEsol, which in a charged cell gives a BRMIX warning, as it starts from neutral atoms. Every run is a single point at a structure that r²SCAN relaxed in our DFT code, in a cell that a learned potential had quenched. A defect's structure is a minimum from a search about one site. It needn't be the lowest there, nor its charge the stable one. The cell has one defect for about 100 O, and a uniform background cancels any charge. Its O are matched to the perfect film's by the least movement, which also names any vacant site, and a distance from the defect is from the nearest of that site and its H. The O K edge is the absorption of X-rays by one O's 1s electron, in the dipole approximation, as the mean of three polarisations. The cell is made self-consistent, without spin, with a whole 1s electron or half of one taken from that O and from the cell, in the meta-GGA r²SCAN or LAK. With that density held, the empty levels are found at four special k-points. A line's energy is its level, plus the cost in total energy of the whole hole in the same functional, plus one constant for each method, which puts crystalline ZnO's highest peak at 537.6 eV, the median of seven published spectra, which span 1.1 eV. Lines are Gaussians, 1 eV wide at half height, and there are no vibrations or excitations of a second electron. Everything is for 528 to 548 eV. The edge is where the cross-section first reaches 0.25 Mb, the mean energy is weighted by it, and a peak is a maximum that stands out by 3% of the highest. An initial-state shift is the depth of r²SCAN's 1s level with no hole, less the mean in the perfect cell. For that, the levels of the half of the atoms that lie furthest from the defect are aligned with the perfect cell's. The O is the hydroxyl's, or at a vacancy the one within 4 Å whose level the vacancy changes most, up or down. It's compared with the O at the same site of the perfect film. A film's spectrum would be the mean over all its O. In, Ga and Zn count as bonded to O within 2.65, 2.35 and 2.5 Å, and to H within 2.45, 2.2 and 2.25, and H to O within 1.3.", "film's_making": "The film is modelled by 7 cubic, periodic and stoichiometric cells of 174 atoms, with no surface and no hydrogen of their own. A learned potential cooled each from a melt, at 10 K/ps from 1,900 to 700 K, at no pressure. 1 more of this film's cells was dropped for beginning to crystallise. r²SCAN relaxed the cells to zero pressure, though a cube keeps a shear stress of about 1 GPa, and aged them: it put a vacancy (neutral, and +2) or a proton at each O, or a hydride beside each metal atom, relaxed, undid that and relaxed again, and kept any form that was over 0.04 eV lower with no O–O or metal–metal bond. A wider search can still find lower ones. A sputtered or ALD film isn't made so, and its structure may differ.", "known_errors": "At three sites in r²SCAN with a whole hole, a 3×3×3 mesh in place of the four k-points changed the cross-section by 1% on average, and moved the edge and peaks by at most 0.1 eV, though a faint peak can come or go. No larger cell was tried, and no second code has repeated a spectrum.", "lab_check": "Six measured peaks of crystalline β-Ga₂O₃, In₂O₃ and Mg(OH)₂ were compared with our nearest ones. On the scale that we had fixed beforehand, from the highest peaks of ZnO and MgO, r²SCAN's with a whole hole were 1.0 eV off on average, or 30% of the peaks' spacing, which misses our bar of 15%. That matched different peaks of MgO, so after seeing the spectra we set the scale here on ZnO alone. On it the miss is 0.5 eV (15%) with a whole hole in either functional, which is no fresh test. Half a hole does as well on the oxides, but gives no separate first peak in the hydroxide. The heights weren't checked, and we found no measured spectrum of a film like these or of a defect.", "series": "O K edges: oxygen vacancies in amorphous In–Ga–Zn oxide (In:Ga:Zn = 4:1:1)", "cell": {"name": "cell 6, site 86", "atoms_with_no_defect": "In48 Ga12 Zn12 O102", "side_Å": 13.17, "film's_density_g/cm³": 6.37}, "charge": "0", "metals_about_the_vacant_site_in_the_perfect_film": "In3Zn", "atoms_within_4_Å_of_the_defect_or_described_below,_by_their_numbers_in_this_cell,_xyz_in_Å": "the vacant site: 0.00 0.00 0.00; In 13: -0.58 1.23 -1.30; In 46: 0.12 1.69 1.45; Zn 62: -0.58 -2.28 -0.81; In 39: 2.34 -0.63 -0.98; O 161: 1.57 1.13 -2.07; O 162: 0.85 -1.86 -1.99; O 164: 2.85 0.36 0.75; O 114: 1.06 0.30 2.79; O 101: -2.43 -1.03 1.63; O 159: -1.01 0.05 -2.93; Ga 53: 2.28 -0.93 2.11; O 124: -2.82 1.23 -1.06; O 110: 2.30 -2.21 0.71; O 128: -2.46 -1.95 -1.19; O 73: 0.74 3.37 0.27; In 43: -3.29 0.92 1.10; O 144: -1.95 2.28 2.01; O 151: -0.57 -3.64 0.44; Zn 66: 0.41 -0.80 -3.75; In 26: 2.04 3.06 -1.31; Ga 56: -3.46 -1.89 0.36", "about_this_form": ["In r²SCAN this form's highest filled level lies 0.3 to 0.7 eV under the conduction edge. "], "O": "atom 73", "is": "the most changed O within 4 Å", "neighbours_(and_how_many_O_each_metal_has)": "Zn at 1.91 Å (4 O), In at 2.07 Å (5 O), In at 2.15 Å (4 O)", "from_the_defect_Å": 3.46, "in_the_perfect_film": "Zn at 2.00 Å (4 O), In at 2.14 Å (5 O), In at 2.15 Å (5 O), In at 2.36 Å (6 O)", "moved_from_there_Å": 0.63, "initial-state_shift_in_r²SCAN_eV": -0.4, "of_which_the_change_from_the_perfect_film_eV": -0.74, "absorption_in_the_perfect_film": {"cross-section_in_Mb_at_every_0.5_eV_from_528_eV": {"r²SCAN, whole hole": "0.00 0.00 0.00 0.00 0.00 0.01 0.04 0.14 0.34 0.68 0.94 1.06 1.15 1.13 0.95 0.66 0.47 0.49 0.60 0.75 0.80 0.75 0.70 0.65 0.60 0.53 0.44 0.37 0.32 0.29 0.29 0.26 0.21 0.20 0.22 0.24 0.24 0.27 0.32 0.36 0.37", "r²SCAN, half a hole": "0.00 0.00 0.00 0.00 0.01 0.03 0.09 0.19 0.38 0.63 0.86 1.07 1.22 1.26 1.09 0.75 0.60 0.64 0.78 0.89 0.92 0.95 0.95 0.91 0.82 0.70 0.58 0.48 0.42 0.39 0.35 0.28 0.24 0.25 0.26 0.26 0.28 0.32 0.36 0.38 0.39", "LAK, whole hole": "0.00 0.00 0.00 0.00 0.00 0.01 0.05 0.16 0.37 0.70 0.93 1.05 1.15 1.11 0.92 0.64 0.46 0.49 0.59 0.72 0.74 0.71 0.66 0.61 0.57 0.50 0.42 0.36 0.31 0.29 0.28 0.25 0.21 0.20 0.23 0.24 0.24 0.27 0.32 0.36 0.36"}, "peaks_in_eV_(and_Mb)": {"r²SCAN, whole hole": "534.1 (1.16), 537.9 (0.80)", "r²SCAN, half a hole": "534.4 (1.27), 538.7 (0.95)", "LAK, whole hole": "534.1 (1.16), 537.8 (0.75)"}, "edge_eV": {"r²SCAN, whole hole": 531.81, "r²SCAN, half a hole": 531.69, "LAK, whole hole": 531.76}, "mean_energy_eV": {"r²SCAN, whole hole": 537.93, "r²SCAN, half a hole": 538.1, "LAK, whole hole": 537.9}}, "absorption_with_the_defect": {"cross-section_in_Mb_at_every_0.5_eV_from_528_eV": {"r²SCAN, whole hole": "0.00 0.00 0.00 0.01 0.05 0.12 0.25 0.42 0.51 0.52 0.58 0.74 0.89 0.92 0.77 0.71 0.77 0.84 0.78 0.63 0.55 0.50 0.47 0.50 0.50 0.43 0.35 0.33 0.35 0.34 0.33 0.33 0.33 0.36 0.38 0.37 0.38 0.37 0.36 0.38 0.39", "r²SCAN, half a hole": "0.00 0.00 0.03 0.07 0.11 0.19 0.33 0.48 0.54 0.56 0.62 0.72 0.88 0.93 0.86 0.86 0.96 1.03 0.94 0.81 0.70 0.65 0.67 0.69 0.60 0.49 0.43 0.44 0.43 0.41 0.39 0.38 0.40 0.42 0.42 0.41 0.42 0.40 0.41 0.42 0.40", "LAK, whole hole": "0.00 0.00 0.00 0.02 0.06 0.13 0.26 0.42 0.51 0.54 0.61 0.76 0.91 0.90 0.73 0.68 0.76 0.81 0.72 0.59 0.52 0.47 0.44 0.48 0.48 0.42 0.34 0.32 0.34 0.33 0.33 0.33 0.33 0.35 0.37 0.37 0.37 0.36 0.36 0.38 0.39"}, "peaks_in_eV_(and_Mb)": {"r²SCAN, whole hole": "534.3 (0.93), 536.5 (0.84), 539.8 (0.51)", "r²SCAN, half a hole": "534.3 (0.94), 536.4 (1.03), 539.3 (0.70)", "LAK, whole hole": "534.2 (0.94), 536.5 (0.81), 539.8 (0.49)"}, "edge_eV": {"r²SCAN, whole hole": 531.0, "r²SCAN, half a hole": 530.75, "LAK, whole hole": 530.96}, "mean_energy_eV": {"r²SCAN, whole hole": 538.24, "r²SCAN, half a hole": 538.25, "LAK, whole hole": 538.18}}, "change_from_the_perfect_film_eV": {"edge": {"r²SCAN, whole hole": -0.82, "r²SCAN, half a hole": -0.94, "LAK, whole hole": -0.8}, "mean energy": {"r²SCAN, whole hole": 0.31, "r²SCAN, half a hole": 0.14, "LAK, whole hole": 0.29}}, "run_times": ["r²SCAN ground state, with core levels and field gradients, in VASP, 2 runs (173 to 174 atoms): 779 to 996 s each on 16 vCPUs (AMD EPYC).", "r²SCAN single point with a core hole, and its absorption at that density, in VASP, 2 runs (173 to 174 atoms): 2,762 to 4,301 s each on 16 vCPUs (AMD EPYC).", "r²SCAN single point with half a core hole, and its absorption at that density, in VASP, 2 runs (173 to 174 atoms): 2,292 to 3,326 s each on 16 vCPUs (AMD EPYC, Intel Xeon).", "LAK single point with a core hole, and its absorption at that density, in VASP, 2 runs (173 to 174 atoms): 2,563 to 2,815 s each on 16 vCPUs (AMD EPYC, Intel Xeon).", "LAK ground state, with core levels and field gradients, in VASP, 2 runs (173 to 174 atoms): 721 to 883 s each on 16 vCPUs (AMD EPYC, Intel Xeon)."]}